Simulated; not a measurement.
{"formula": "SbOF3", "space_group": "P2_1/c", "property": "refractive index and optical absorption", "method": {"name": "r²SCAN+rVV10 by independent particles, moved to HSE06's gap, without excitons, local fields, phonons or spin–orbit coupling", "program": "dft", "known_error": "In our tests on 54 crystals with direct gaps over 1.2 eV, it missed the refractive index measured below the gap by 3% on average, while Abbe numbers were about a quarter too high, and absorption near the edge was often only half the measured."}, "notes": ["Local fields would lower the index and the absorption most for light polarised perpendicular to its layers. In our tests on four layered semiconductors, that index less the one within the layers was 0.2 to 0.6 too high, so a large birefringence may be half the real one, and a small one many times too small or of the wrong sign. If p, d or f levels of Sb form a band edge, spin–orbit coupling mixes them, which can brighten a weak or forbidden transition, though not one that parity forbids, and can shrink the spread between polarisations.", "The remaining notes are on the crystal's structure and ground state.", "The gap of a halide in r²SCAN+rVV10 is typically 25 to 35% too narrow, by our tests."], "caution": "The crystal's structure or ground state is in some doubt; see the notes after the results.", "structure": {"cell": {"a": 7.83, "b": 4.695, "c": 10.001, "beta": 133.47}, "sites": [["Sb", "4e", 0.1522, 0.0183, 0.4643], ["O", "4e", 0.1176, 0.7159, 0.1052], ["F", "4e", 0.0993, 0.2492, 0.769], ["F", "4e", 0.3572, 0.7094, 0.9784], ["F", "4e", 0.3812, 0.219, 0.1371]], "relaxed_in": "r²SCAN+rVV10", "starting_structure": "a calculated one from the Alexandria database"}, "values": {"refractive_index_at_long_wavelengths": 1.62, "electronic_permittivity": 2.63, "refractive_index_at_589_nm": 1.64, "refractive_index_at_589_nm_by_polarisation": {"at 54° from c": 1.61, "along b": 1.63, "at 11° from a": 1.69}, "birefringence_at_long_wavelengths": 0.08, "birefringence_at_589_nm": 0.082, "abbe_number": 42, "onset_of_direct_absorption_at_1_per_μm_eV": 4.34, "onset_above_band_gap_eV": 0.18, "onset_of_direct_absorption_at_10_per_μm_eV": 5.77, "direct_absorption_at_589_nm_per_μm": 0, "efficiency_of_an_ideal_solar_cell_0.5_μm_thick_by_direct_absorption_percent": 0.0}, "ground_state": {"method": "r²SCAN+rVV10", "program": "dft", "energy_above_hull_meV_per_atom": 59, "magnetic_order": "none"}, "notes_on_the_results": {"notes": ["Every transition is moved up by 1.11 eV, which makes the least direct gap 4.16 eV, as in HSE06. That is also its band gap.", "The transition across r²SCAN+rVV10's least direct gap, at Γ, is weak: its Kane energy 2|p|²/m is 0.17 eV, as a mean over polarisations. The first transition at that point whose mean Kane energy is 1 eV or more lies 1.65 eV higher.", "Some polarisation reaches 1 per μm at 4.22 eV, and at 5.15 eV all of them do, a spread of 0.93 eV. The first polarisation lies at 61° from a and the last at 8° from a, 69° apart.", "Up to 11 eV, the mean ε₂, smoothed by 0.1 eV, has peaks of 1.5 at 8.5 eV and 2.4 at 10.7 eV.", "The onsets share the error of HSE06's gap. In our tests on crystals other than halides to which it gave 4 to 6 eV, HSE06 missed 14 measured band gaps by 0.4 eV on average, nearly always too narrow, and 28 edges of absorption by as much, either way.", "The remaining notes are on the crystal's structure and ground state.", "The crystal's relaxation moved far from the starting structure.", "Another structure of this formula, one built by analogy with a form of IOF₃, in space group P2_12_12_1, whose strongest bonds, judged by their lengths, form a three-dimensional network, lies 54 meV per atom below the crystal."]}, "run_times": {"this_property": ["HSE06 single point with band energies (20 atoms, 24 k-points, bands at 5 k-points): 23 s on 16 vCPUs (Intel Xeon).", "r²SCAN+rVV10 single point with independent-particle optics (20 atoms, 72 k-points, 36-point k-mesh for the optics, 143 bands, k·p interpolation between the k-points): 30 s on 16 vCPUs (Intel Xeon).", "r²SCAN+rVV10 single point with independent-particle optics (20 atoms, 72 k-points, 1 k-point for the optics, 32 empty bands): 7 s on 16 vCPUs (AMD EPYC).", "Together these used 16 vCPU-minutes."]}}